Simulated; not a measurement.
{"formula": "Co3S4", "space_group": "Fd-3m", "property": "surface energy and band edges", "of": {"face": "(1 0 0)", "terminations": ["Co, with 2 S at 1.07 Å beneath it as cut", "2 S, with 2 Co at 0.11 Å beneath it as cut"]}, "method": {"name": "r²SCAN on a slab", "program": "dft", "known_error": "Magnets with a gap are untested, and on ten faces of other crystals ionisation energies were on average 0.8 eV too low in r²SCAN and 0.4 eV off in HSE06, and up to 1.7 and 1.1 too low."}, "notes": ["Those differ slightly, which adds to the error of any difference between the runs, and can by itself fail a check.", "The slab was started in the crystal's magnetic order, and no other was tried at the face.", "The band edges given are the crystal's own.", "The surface stress is rough: in our test on one face of a metal, it went from 0.8 to 1.9 N/m with the mesh and the thickness.", "The moments are sizes, for each element's outermost atoms, however deep those lie. Each is within a sphere whose radius is about 0.4 of its atom's shortest bond, so a change in that bond at the face changes the value by that alone.", "The cut breaks 13.4 Co–S (2.24 to 2.26 Å) bonds per nm², for the two new faces together.", "The slab's two sides differ, so its energy and stress are their means, and any pair of numbers is in the order of the terminations.", "The slab's atoms weren't shaken in DFT, so any distortion that orders the orbitals at the face may have been missed. In our tests with a U on six faces whose ions have a choice of orbitals, shaking lowered two surface energies, by 12 and 23%.", "The slab is bare and stoichiometric. A learned potential (PET-OMat) chose its cut and starting positions, from which r²SCAN relaxed it, with its middle held. A reconstruction may have been missed.", "The remaining notes are on the crystal's structure and ground state.", "r²SCAN's large moments can open a gap in a chalcogenide or pnictide of Fe, Co or Ni that is really a metal, as FeSe is, though a real gap may also be over twice as wide.", "r²SCAN can choose the wrong magnetic order, or give one to a crystal that really has none."], "caution": "Some of these results are doubtful; see the notes after them.", "structure": {"origin_choice": 2, "cell": {"a": 9.446}, "sites": [["Co", "8a", 0.125, 0.125, 0.125], ["Co", "16d", 0.5, 0.5, 0.5], ["S", "32e", 0.2618, 0.2618, 0.2618]], "relaxed_in": "r²SCAN", "starting_structure": "a measured one from the Crystallography Open Database", "slab": {"atoms": 70, "thickness_A": 23.6, "surface_cell": {"a": 6.68, "b": 6.68, "gamma": 90.0}}}, "values": {"mean_surface_energy_J_per_m2": 0.95, "ionisation_energy_eV": [5.65, 5.94], "electron_affinity_eV": [5.17, 5.46], "work_function_eV": [5.28, 5.57], "mean_tensile_surface_stress_averaged_over_directions_N_per_m": -0.4, "outer_atoms_move_out_from_slab_middle_A": [{"Co": -1.95}, {"S": -0.15}], "moment_within_spheres_of_topmost_atoms_μB": [{"Co": 1.73}, {"Co": 0.03}], "their_moment_within_spheres_in_the_crystal_μB": [{"Co": 2.0}, {"Co": 0.0}]}, "ground_state": {"method": "r²SCAN", "program": "dft", "energy_above_hull_meV_per_atom": 0, "magnetic_order": "antiferromagnetic"}, "notes_on_the_results": {"notes": ["Relaxing forms new Co–S bonds of 2.27 Å in place of severed ones.", "It moves Co atoms by up to 1.9 Å, so the values are of a face that has rearranged, and may no longer end as it was cut.", "The slab has no gap. That may be because its faces have states of their own or charge passes between them, but also because its d or f electrons have filled other orbitals than in the crystal, so all its values are doubtful.", "A calculation of the band edges in HSE06 failed.", "Another cut of this face gives 0.92 J/m².", "Another cut of this face gives 0.93 J/m², as the mean of its two sides."]}, "run_times": {"this_property": ["The learned potential PET-OMat, first guess at the structure, which DFT may not use (14 atoms): 10 s on 4 vCPUs (AMD EPYC).", "The learned potential PET-OMat, screening and relaxations of candidate slabs, 4 runs: from 61 s (at most 96 atoms, 1 face) to 4.6 min (at most 96 atoms, 7 faces) on 16 vCPUs (Intel Xeon), summing to 11 min.", "r²SCAN single point, 24 runs (spin-polarised): from 24 s (42 atoms, 9 k-points, cell with vacuum) to 18 min (84 atoms, 15 k-points, cell with vacuum) on 16 vCPUs (AMD EPYC), summing to 2.2 h.", "r²SCAN single point, 2 runs (14 atoms, spin-polarised): 58 s (200 k-points) and 69 s (180 k-points) on 4 vCPUs (AMD EPYC).", "r²SCAN single point, 7 runs (spin-polarised, cell with vacuum): from 8.3 min to 29 min (both of those: 84 atoms, 45 k-points) on 32 vCPUs, summing to 1.8 h.", "r²SCAN relaxation in a fixed cell, 15 runs (spin-polarised, cell with vacuum): from 1.8 min (42 atoms, 16 k-points, 8 steps) to 17 min (84 atoms, 24 k-points, 7 steps) on 16 vCPUs (AMD EPYC), summing to 1.7 h.", "r²SCAN relaxation in a fixed cell, 2 runs (spin-polarised, cell with vacuum): 7.3 min (84 atoms, 24 k-points, 6 steps) and 10 min (140 atoms, 18 k-points, 5 steps) on 32 vCPUs (AMD EPYC).", "HSE06 single point with band energies (14 atoms, 3×3×3 k-mesh, bands at 3 k-points, spin-polarised): 58 s on 16 vCPUs (AMD EPYC).", "r²SCAN single point with band energies, 2 runs (14 atoms, bands at 1 k-point, spin-polarised): 7 s (3×3×3 k-mesh) and 16 s (5×5×5 k-mesh) on 4 vCPUs (AMD EPYC).", "HSE06 single point, with its SCF unconverged, 2 runs (42 atoms, 9 k-points, spin-polarised, cell with vacuum): 7.1 to 15 min each on 16 vCPUs (AMD EPYC).", "HSE06 single point, with its SCF unconverged, 5 runs (spin-polarised, cell with vacuum): from 6.1 min (56 atoms, 6 k-points) to 47 min (84 atoms, 9 k-points) on 32 vCPUs, summing to 94 min.", "HSE06 single point, out of memory (84 atoms, 9 k-points, spin-polarised, cell with vacuum): 53 s on 32 vCPUs (AMD EPYC).", "HSE06 single point, unfinished, 3 runs (6 k-points, spin-polarised, cell with vacuum): from 5.0 h (84 atoms) to 5.0 h (56 atoms) on 32 vCPUs (AMD EPYC), summing to 15 h.", "HSE06 single point (56 atoms, 6 k-points, spin-polarised, cell with vacuum): 5.0 h on 32 vCPUs (AMD EPYC).", "r²SCAN relaxation in a fixed cell (84 atoms, 24 k-points, spin-polarised, cell with vacuum, 5 steps): 70 min on 32 vCPUs (AMD EPYC).", "r²SCAN single point (84 atoms, 45 k-points, spin-polarised, cell with vacuum): 1.7 h on 32 vCPUs (AMD EPYC).", "Together these used 919 vCPU-hours.", "These runs were for 6 cuts of its faces together."]}}